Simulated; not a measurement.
{"formula": "La2RuC", "space_group": "Immm", "property": "one free layer's structure and bands, and the energy to peel it off the crystal", "method": {"name": "r²SCAN+rVV10", "program": "dft", "known_error": "In our tests its exfoliation energies lay within the wide scatter of measurements for three crystals and 35% under the one measurement for a fourth, and of gapless layers only graphene has been compared, whose work function it put 0.3 eV too low."}, "notes": ["The layer's values leave out spin–orbit coupling.", "The layer was relaxed with about 14 Å of vacuum between its images, keeping its symmetry, and wasn't tested for distortions or unstable vibrations. Its cell is converged to about 0.3% by its stress, with any steps made between relaxations in fixed cells.", "The space group and the ground state are the bulk crystal's, as are the sizes of the errors in the later notes, though their warnings about the method hold for the layer too.", "The remaining notes are on the crystal's structure and ground state.", "r²SCAN+rVV10 can give a metal moments that are too large, or that the real one lacks, and can choose the wrong order."], "caution": "Some of these results are doubtful; see the notes after them.", "values": {"exfoliation_energy_meV_per_Å2": 67.9, "exfoliation_energy_meV_per_atom": 248, "layer_band_gap_eV": 0.0, "layer_states_at_fermi_level_per_eV_per_atom": 0.87, "layer_work_function_eV": 3.12, "layer_magnetic_order": null, "layer_thickness_between_outermost_nuclei_Å": 3.46, "layer_strain_when_freed_percent": {"least": -0.5, "greatest": 0.2}, "layer_spacing_in_the_crystal_Å": 7.18, "shortest_contact_between_layers_Å": 4.53}, "structure": {"free_layer": {"layer_group_in_its_standard_setting": "pmmm", "cell": {"a": 3.728, "b": 3.906, "gamma": 90.0}, "columns": ["element", "x", "y", "height_Å"], "atoms": [["La", 0.0, 0.0, -1.729], ["La", 0.0, 0.0, 1.729], ["Ru", 0.5, 0.5, 0.0], ["C", 0.5, 0.0, 0.0]], "relaxed_in": "r²SCAN+rVV10"}, "bulk_crystal": {"cell": {"a": 3.746, "b": 3.9, "c": 14.362}, "sites": [["La", "4i", 0, 0, 0.3764], ["Ru", "2a", 0, 0, 0], ["C", "2d", 0.5, 0, 0.5]], "relaxed_in": "r²SCAN+rVV10", "starting_structure": "a calculated one from the Alexandria database"}}, "ground_state": {"method": "r²SCAN+rVV10", "program": "dft", "energy_above_hull_meV_per_atom": 122, "magnetic_order": "antiferromagnetic"}, "notes_on_the_results": {"notes": ["Those differ slightly, which adds to the error of any difference between the runs, and can by itself fail a check.", "The crystal's moments died in the free layer, and its values are without them. But its runs passed through a lower state on the way, so it may well be magnetic, and no order is given.", "The shortest contact between the crystal's layers is La–La, which may be partly a chemical bond, unlike those in the van der Waals crystals of our tests."]}, "run_times": {"this_property": ["r²SCAN+rVV10 single point, 3 runs (8 atoms, 1,050 k-points, spin-polarised): 31 to 96 s each on 16 vCPUs (AMD EPYC), summing to 3.5 min.", "r²SCAN+rVV10 single point, 5 runs (4 atoms, 210 k-points, cell with vacuum): from 50 s to 2.3 min (spin-polarised) on 4 vCPUs, summing to 8.3 min.", "r²SCAN+rVV10 relaxation in a fixed cell, 5 runs (4 atoms, 210 k-points, cell with vacuum): from 22 s (3 steps) to 1.8 min (spin-polarised, 5 steps) on 16 vCPUs (AMD EPYC), summing to 4.8 min.", "r²SCAN+rVV10 single point with band energies (4 atoms, 210 k-points, bands at 186 k-points, cell with vacuum): 13 s on 16 vCPUs (AMD EPYC).", "Together these used 2.8 vCPU-hours."]}}